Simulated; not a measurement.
{"formula": "CaAgF3", "space_group": "Pnma", "property": "effective masses", "method": {"name": "r²SCAN without spin–orbit coupling or phonons, as the bare bands' conductivity masses, averaged over each edge's carriers at 300 K", "program": "The DFT code and BoltzTraP2 26.3.1", "known_error": "We have no test on bands as narrow as its holes', whose masses depend strongly on the functional, and whose real carriers often hop as small polarons, while in our tests the electrons' masses of 12 semiconductors were 8% off HSE06's."}, "notes": ["A carrier's mass is the harmonic mean over directions.", "The distance to the next band is the least at one k-point, among the states within 0.1 eV of the edge.", "Spin–orbit coupling splits a degenerate valence top, and can make the holes' density-of-states mass lighter.", "Values are capped at 50 mₑ. A heavier mass is only rough, and the interpolation's noise can make it far too light.", "Coordinates of k are in the reciprocal axes of the conventional cell.", "The remaining notes are on the crystal's structure and ground state.", "r²SCAN puts Cu's and Ag's filled d levels too high, so such a compound's gap is typically 1 to 2 eV too narrow, and can close."], "caution": "The crystal's structure or ground state is in some doubt; see the notes after the results.", "values": {"electron_mass_mₑ": 0.55, "electron_masses_by_direction_mₑ": {"along a": 0.54, "along c": 0.55, "along b": 0.57}, "electron_density_of_states_mass_mₑ": 0.55, "effective_density_of_conduction_states_at_300_K_per_cm3": 1e+19, "conduction_bottom_at": "Γ", "distance_to_the_next_conduction_band_eV": 1.83, "hole_mass_mₑ": 9.8, "hole_masses_by_direction_mₑ": {"along a": 5.1, "along c": 9.3, "along b": "over 50"}, "hole_density_of_states_mass_mₑ": 15, "effective_density_of_valence_states_at_300_K_per_cm3": 1.5e+21, "valence_top_at": "zone-boundary point k = (0, 0.5, 0.5)", "distance_to_the_next_valence_band_eV": 0.0}, "structure": {"cell": {"a": 6.073, "b": 8.446, "c": 5.868}, "sites": [["Ag", "4c", 0.0586, 0.25, 0.4802], ["Ca", "4a", 0, 0, 0], ["F", "4c", 0.437, 0.25, 0.6233], ["F", "8d", 0.1949, 0.5675, 0.6907]], "relaxed_in": "r²SCAN", "starting_structure": "a calculated one from the Alexandria database"}, "ground_state": {"method": "r²SCAN", "program": "dft", "energy_above_hull_meV_per_atom": 69, "magnetic_order": "none"}, "notes_on_the_results": {"notes": ["Holes, whose edge lies at the zone-boundary point k = (0, 0.5, 0.5): 5.12 mₑ along a, 9.26 along c and 240 along b, with a harmonic mean of 9.76. Their density-of-states mass, with all bands and valleys, is 15.0 mₑ. Two bands meet at the edge, to within 5 meV.", "The remaining notes are on the crystal's structure and ground state.", "Only estimates put some other structures of this formula higher, so one may still be lower. They rest partly on a stored DFT result in the DFT code's r²SCAN+rVV10, shifted by a fit to the scale of the DFT code's r²SCAN, and partly on a structure that a learned potential relaxed, and DFT didn't."]}, "run_times": {"this_property": ["r²SCAN single point with band energies, 5 runs (20 atoms, 36 k-points): from 11 s (bands at 45 k-points) to 26 s (bands at 320 k-points) on 16 vCPUs (AMD EPYC), summing to 89 s.", "r²SCAN single point with band energies (20 atoms, 36 k-points, bands at 1 k-point): 13 s on 4 vCPUs (AMD EPYC).", "BoltzTraP2, band interpolation and Boltzmann transport (20 atoms, 9 bands, 317 irreducible k-points): 7 s on 4 vCPUs (AMD EPYC).", "Together these used 25 vCPU-minutes."]}}